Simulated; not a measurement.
{"formula": "La2CoIn", "space_group": "P4/mmm", "property": "electric field gradients and quadrupole couplings", "method": {"name": "r²SCAN", "program": "dft", "known_error": "In our tests on 74 crystals, none a known magnet or with a U, 83 quadrupole couplings lay typically 10% from the measured ones, but small ones can be far off, and in four salts with nearly degenerate d orbitals Fe's Mössbauer splittings were mostly 1.6 to 3 times too large."}, "notes": ["The gradients are for atoms at rest. Vzz is the tensor's principal value of largest size. A coupling is the size of eQVzz/h, for the isotope's tabulated quadrupole moment Q (Stone, IAEA, INDC(NDS)-0833, 2021).", "Spin–orbit coupling is left out, which can move the gradients at and beside In. In our tests it moved some heavy elements' by next to nothing, and Bi's in Bi₂Se₃ by over half.", "The gradients are those of the magnetic state, whose order, uneven filling of the orbitals or slight distortion can give a site a gradient or an asymmetry that the structure's symmetry forbids. Where it makes a site's atoms differ, the largest is given. An NQR line leaves out the hyperfine field of that order, which would split it.", "The remaining notes are on the crystal's structure and ground state.", "r²SCAN puts the magnetic metals Cr, Fe and Co too low in energy beside many of their compounds, so one that has been made can seem unstable, most of all where that element is among its competing phases.", "r²SCAN can give a metal moments that are too large, or that the real one lacks, and can choose the wrong order."], "caution": "Some of these results are doubtful; see the notes after them.", "structure": {"cell": {"a": 3.702, "c": 7.904}, "sites": [["La", "2g", 0, 0, 0.2172], ["Co", "1c", 0.5, 0.5, 0], ["In", "1d", 0.5, 0.5, 0.5]], "relaxed_in": "r²SCAN", "starting_structure": "a guess, made by putting other elements into a structure that a learned potential had relaxed, and scaling its cell"}, "values": {"sites": {"La": {"Vzz_1e21_V_per_m2": 1.81, "asymmetry": 0.0, "isotope": "139La", "quadrupole_coupling_size_MHz": 9.01, "highest_NQR_line_MHz": 1.93}, "Co": {"Vzz_1e21_V_per_m2": 1.11, "asymmetry": 0.0, "isotope": "59Co", "quadrupole_coupling_size_MHz": 11.2, "highest_NQR_line_MHz": 2.41}, "In": {"Vzz_1e21_V_per_m2": -8.74, "asymmetry": 0.0, "Vzz_axis": "along c", "isotope": "115In", "quadrupole_coupling_size_MHz": 163, "highest_NQR_line_MHz": 27.2}}}, "ground_state": {"method": "r²SCAN", "program": "dft", "energy_above_hull_meV_per_atom": 93, "magnetic_order": "ferromagnetic"}, "notes_on_the_results": {"notes": ["By Löwdin's projections, In's p orbital along the axis of Vzz holds 0.82 electrons, and the two across it 0.68 each on average. These counts move charge from anions to cations, so they compare only between sites with like neighbours, and to about 0.03 electron. In our tests an imbalance of under 0.2 electron followed the gradient poorly.", "At La and Co, a coarser mesh of k-points may change the gradient by up to a quarter, or by 0.04 × 10²¹ V/m² where it is small."]}, "run_times": {"this_property": ["r²SCAN single point with electric field gradients, 2 runs (4 atoms, spin-polarised): 43 s (3,584 k-points) and 53 s (9,000 k-points) on 16 vCPUs.", "r²SCAN single point (4 atoms, 1,944 k-points, spin-polarised): 1.7 min on 4 vCPUs (Intel Xeon).", "Together these used 32 vCPU-minutes."]}}